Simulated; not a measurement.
{"formula": "LaEuBr4", "space_group": "C2/c", "property": "band gap", "method": {"name": "HSE06, without phonons or spin–orbit coupling", "program": "dft", "known_error": "In our tests HSE06 left no gap in two magnets that are measured to have one of about 1 eV or more."}, "notes": ["The calculation keeps the crystal's symmetry, so it could miss a gap that needs orbitals or charges to order, or atoms to pair.", "The remaining notes are on the crystal's structure and ground state.", "r²SCAN can make the volume of a compound of divalent Eu 5% too small."], "caution": "The crystal's structure or ground state is in some doubt; see the notes after the results.", "structure": {"cell": {"a": 9.538, "b": 13.568, "c": 7.06, "beta": 125.39}, "sites": [["La", "4e", 0, 0.0033, 0.25], ["Eu", "4e", 0, 0.6348, 0.25], ["Br", "8f", 0.1229, 0.1805, 0.0853], ["Br", "8f", 0.19, 0.4387, 0.2561]], "relaxed_in": "r²SCAN+rVV10", "starting_structure": "a guess, made by putting other elements into another crystal's structure, and relaxing or resizing it with learned potentials"}, "values": {"band_gap_eV": 0.0}, "ground_state": {"method": "r²SCAN+rVV10", "program": "dft", "energy_above_hull_meV_per_atom": 0, "band_gap_eV": 0.0, "magnetic_order": "ferromagnetic", "kind_of_order_is_decided_in_this_method": false}, "notes_on_the_results": {"notes": ["The valence and conduction bands overlap, by at least 0.11 eV.", "Neither spin has a gap at the Fermi level in HSE06.", "The remaining notes are on the crystal's structure and ground state.", "The magnetic order is undecided, since the lowest states are too close to rank with confidence.", "r²SCAN puts europium's filled 4f states too high, which often closes a gap, and then makes its magnetic order unreliable. In that functional the crystal's electrons nearly fill whole bands, so the real one may well be a semiconductor.", "r²SCAN+rVV10 can choose the wrong magnetic order in a metal."]}, "run_times": {"this_property": ["HSE06 single point with band energies (12 atoms, 40 k-points, bands at 7 k-points, spin-polarised): 99 s on 16 vCPUs (Intel Xeon).", "HSE06 single point with band energies (12 atoms, 40 k-points, bands at 7 k-points, spin-polarised): 56 s on 32 vCPUs (Intel Xeon).", "PBEsol+U single point, 2 runs (12 atoms, 8 k-points, spin-polarised): 7 to 8 s each on 4 vCPUs (Intel Xeon).", "PBEsol+U search for the lowest filling of the orbitals (12 atoms, 8 k-points, spin-polarised, light settings): 33 s on 4 vCPUs (Intel Xeon).", "Together these used 59 vCPU-minutes."]}}